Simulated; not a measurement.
{"material": "amorphous B₀.₇Ba₀.₃O₁.₃₅ on GaN", "family": "amorphous insulators on GaN and silicon carbide", "design": {"channel": "GaN", "host": "B", "guest": "Ba", "share": 0.3, "nitrogen": 0}, "what": "one periodic stack of amorphous B₀.₇Ba₀.₃O₁.₃₅ and GaN(0001), with two interfaces", "formula": "Ba16Ga120B36H18N120O79", "method": "Quenched from the melt with the learned potential PET-MAD, and partly relaxed in r²SCAN with the channel's inner planes held. The barriers use this stack's line-up, HSE06 edges for the channel, and dielectric-dependent PBE0 edges for the vibrating glass. The channel is two mirrored halves, whose backs are capped with hydrogen and face each other across a gap.", "check_against_measurements": {"summary": "Barriers for holes were compared with 18 photoemission values from three groups, mostly of simple oxides on GaN. A change of insulator within one group's values was 0.63 eV off, against 1.03 eV for predicting no change, but among the metal oxides alone it was hardly better than predicting no change. Barriers for electrons failed the same check (1.6 eV off, no better than no change), and oxynitrides, the interface's own dipole and the other properties are unchecked.", "properties": {"barrier for holes": {"bar": "missed, with an error in a change of 0.63 eV, where 0.5 was allowed and predicting no change gives 1.03", "least_change_taken_as_resolved": "0.65 eV"}}, "failed": {"barrier for electrons": "an error in a change of 1.63 eV, against a bar of 0.50 and 1.60 for predicting no change"}}, "known_limit": "Against 12 measured cases on GaN and SiC, ten of this method's conduction edges were within about 0.8 eV, as often high as low. MgO's was about 3 eV too low, and that of an oxide of Al and Ti 1.5 eV too high. So a change in the barrier for electrons between insulators was no better than predicting none.", "caveats": ["By our own rule, a cell is partly crystallised if its cations' strongest Bragg peak is over half a perfect crystal's. Glassy ones have 0.15 to 0.4 of it, and some lie between.", "The hybrid's gaps of these glasses can miss those of real films by about 2 eV either way. Silica's is 9.9 eV against a measured 8.9 (Afanas'ev and Stesmans, 2000), and MgO's barriers on GaN are 2.3 eV for holes and 0.1 for electrons, against a measured 1.2 and 2.8 (Supardan and colleagues, 2019)."], "quench_ps": 13.8, "partly_crystallised": false, "strongest_bragg_peak_of_the_cations": 0.139, "barriers_ev": {"electrons": 4.101, "holes": 0.412}, "r2scan_gap_at_one_k_point_ev": 0.211, "largest_force_left_ev_angstrom": 0.35, "structure_from_learned_potential": {"lattice_angstrom": [[9.567, 5.524, 0.0], [-9.567, 5.524, 0.0], [0.0, 0.0, 53.627]], "sites_fractional": [["Ga", 0.0006, 0.4975, 0.5235], ["Ga", 0.1705, 0.8339, 0.5228], ["Ga", 0.0049, 0.0011, 0.5233], ["Ga", 0.1654, 0.3336, 0.5225], ["Ga", 0.334, 0.6661, 0.5244], ["Ga", 0.3293, 0.164, 0.5234], ["Ga", 0.496, 0.5008, 0.5214], ["Ga", 0.6654, 0.8254, 0.5254], ["Ga", 0.5001, 0.9986, 0.5227], ["Ga", 0.6691, 0.3439, 0.5239], ["Ga", 0.8409, 0.6665, 0.522], ["Ga", 0.839, 0.1682, 0.523], ["N", 0.1659, 0.6645, 0.5114], ["N", 0.3353, 0.0018, 0.5106], ["N", 0.1669, 0.1688, 0.5107], ["N", 0.3298, 0.5009, 0.5108], ["N", 0.5046, 0.8325, 0.5115], ["N", 0.4971, 0.3319, 0.512], ["N", 0.6709, 0.6641, 0.5111], ["N", 0.8322, 0.9955, 0.5132], ["N", 0.6683, 0.171, 0.5138], ["N", 0.8364, 0.4984, 0.5105], ["N", 0.0041, 0.8336, 0.5111], ["N", 0.9998, 0.3326, 0.5097], ["Ga", 0.1664, 0.6659, 0.4751], ["Ga", 0.3333, 0.0002, 0.4746], ["Ga", 0.1667, 0.1673, 0.4746], ["Ga", 0.332, 0.5004, 0.4746], ["Ga", 0.5007, 0.8326, 0.4752], ["Ga", 0.4994, 0.3327, 0.475], ["Ga", 0.6676, 0.667, 0.4748], ["Ga", 0.8328, 0.9988, 0.4756], ["Ga", 0.667, 0.1676, 0.4755], ["Ga", 0.8342, 0.4995, 0.4745], ["Ga", 0.0009, 0.8333, 0.4747], ["Ga", 0.0002, 0.3337, 0.4743], ["N", 0.0, 0.5, 0.4628], ["N", 0.1667, 0.8333, 0.4628], ["N", 0.0, 0.0, 0.4628], ["N", 0.1667, 0.3333, 0.4628], ["N", 0.3333, 0.6667, 0.4628], ["N", 0.3333, 0.1667, 0.4628], ["N", 0.5, 0.5, 0.4628], ["N", 0.6667, 0.8333, 0.4628], ["N", 0.5, 0.0, 0.4628], ["N", 0.6667, 0.3333, 0.4628], ["N", 0.8333, 0.6667, 0.4628], ["N", 0.8333, 0.1667, 0.4628], ["Ga", 0.0, 0.5, 0.4263], ["Ga", 0.1667, 0.8333, 0.4263], ["Ga", 0.0, 0.0, 0.4263], ["Ga", 0.1667, 0.3333, 0.4263], ["Ga", 0.3333, 0.6667, 0.4263], ["Ga", 0.3333, 0.1667, 0.4263], ["Ga", 0.5, 0.5, 0.4263], ["Ga", 0.6667, 0.8333, 0.4263], ["Ga", 0.5, 0.0, 0.4263], ["Ga", 0.6667, 0.3333, 0.4263], ["Ga", 0.8333, 0.6667, 0.4263], ["Ga", 0.8333, 0.1667, 0.4263], ["N", 0.1667, 0.6667, 0.4144], ["N", 0.3333, 1.0, 0.4144], ["N", 0.1667, 0.1667, 0.4144], ["N", 0.3333, 0.5, 0.4144], ["N", 0.5, 0.8333, 0.4144], ["N", 0.5, 0.3333, 0.4144], ["N", 0.6667, 0.6667, 0.4144], ["N", 0.8333, 1.0, 0.4144], ["N", 0.6667, 0.1667, 0.4144], ["N", 0.8333, 0.5, 0.4144], ["N", 0.0, 0.8333, 0.4144], ["N", 1.0, 0.3333, 0.4144], ["Ga", 0.1667, 0.6667, 0.3779], ["Ga", 0.3333, 1.0, 0.3779], ["Ga", 0.1667, 0.1667, 0.3779], ["Ga", 0.3333, 0.5, 0.3779], ["Ga", 0.5, 0.8333, 0.3779], ["Ga", 0.5, 0.3333, 0.3779], ["Ga", 0.6667, 0.6667, 0.3779], ["Ga", 0.8333, 1.0, 0.3779], ["Ga", 0.6667, 0.1667, 0.3779], ["Ga", 0.8333, 0.5, 0.3779], ["Ga", 0.0, 0.8333, 0.3779], ["Ga", 1.0, 0.3333, 0.3779], ["N", 0.0, 0.5, 0.366], ["N", 0.1667, 0.8333, 0.366], ["N", 0.0, 0.0, 0.366], ["N", 0.1667, 0.3333, 0.366], ["N", 0.3333, 0.6667, 0.366], ["N", 0.3333, 0.1667, 0.366], ["N", 0.5, 0.5, 0.366], ["N", 0.6667, 0.8333, 0.366], ["N", 0.5, 0.0, 0.366], ["N", 0.6667, 0.3333, 0.366], ["N", 0.8333, 0.6667, 0.366], ["N", 0.8333, 0.1667, 0.366], ["Ga", 0.0, 0.5, 0.3295], ["Ga", 0.1667, 0.8333, 0.3295], ["Ga", 0.0, 0.0, 0.3295], ["Ga", 0.1667, 0.3333, 0.3295], ["Ga", 0.3333, 0.6667, 0.3295], ["Ga", 0.3333, 0.1667, 0.3295], ["Ga", 0.5, 0.5, 0.3295], ["Ga", 0.6667, 0.8333, 0.3295], ["Ga", 0.5, 0.0, 0.3295], ["Ga", 0.6667, 0.3333, 0.3295], ["Ga", 0.8333, 0.6667, 0.3295], ["Ga", 0.8333, 0.1667, 0.3295], ["N", 0.1667, 0.6667, 0.3175], ["N", 0.3333, 1.0, 0.3175], ["N", 0.1667, 0.1667, 0.3175], ["N", 0.3333, 0.5, 0.3175], ["N", 0.5, 0.8333, 0.3175], ["N", 0.5, 0.3333, 0.3175], ["N", 0.6667, 0.6667, 0.3175], ["N", 0.8333, 1.0, 0.3175], ["N", 0.6667, 0.1667, 0.3175], ["N", 0.8333, 0.5, 0.3175], ["N", 0.0, 0.8333, 0.3175], ["N", 1.0, 0.3333, 0.3175], ["H", 0.3333, 1.0, 0.2985], ["H", 0.1667, 0.1667, 0.2985], ["H", 0.3333, 0.5, 0.2985], ["H", 0.5, 0.8333, 0.2985], ["H", 0.6667, 0.6667, 0.2985], ["H", 0.6667, 0.1667, 0.2985], ["H", 0.8333, 0.5, 0.2985], ["H", 0.0, 0.8333, 0.2985], ["H", 1.0, 0.3333, 0.2985], ["Ga", 0.0014, 0.4994, 0.9982], ["Ga", 0.1619, 0.832, 0.0], ["Ga", 0.0024, 0.9997, 0.0063], ["Ga", 0.1693, 0.338, 0.9993], ["Ga", 0.3318, 0.6628, 0.9996], ["Ga", 0.34, 0.1655, 0.9995], ["Ga", 0.4971, 0.4972, 0.0], ["Ga", 0.6634, 0.83, 0.0057], ["Ga", 0.4919, 0.9988, 0.9996], ["Ga", 0.669, 0.3287, 0.0002], ["Ga", 0.8357, 0.6662, 0.0], ["Ga", 0.8286, 0.1673, 0.0007], ["N", 0.1673, 0.667, 0.0112], ["N", 0.3257, 0.9955, 0.013], ["N", 0.17, 0.1686, 0.0105], ["N", 0.3346, 0.5003, 0.0135], ["N", 0.4982, 0.8333, 0.0113], ["N", 0.5044, 0.3355, 0.0117], ["N", 0.6668, 0.6645, 0.0114], ["N", 0.8328, 0.9994, 0.0113], ["N", 0.6598, 0.1599, 0.013], ["N", 0.8349, 0.4995, 0.0116], ["N", 0.9972, 0.8323, 0.0136], ["N", 0.9999, 0.3319, 0.0115], ["Ga", 0.1666, 0.6663, 0.0478], ["Ga", 0.3321, 0.9993, 0.0486], ["Ga", 0.17, 0.1697, 0.0486], ["Ga", 0.3337, 0.5004, 0.0489], ["Ga", 0.4973, 0.8334, 0.0487], ["Ga", 0.5011, 0.3338, 0.0482], ["Ga", 0.6665, 0.6641, 0.0489], ["Ga", 0.8333, 0.0015, 0.0497], ["Ga", 0.665, 0.1658, 0.0487], ["Ga", 0.8341, 0.4993, 0.048], ["Ga", 0.0002, 0.8315, 0.0497], ["Ga", 0.0011, 0.3347, 0.048], ["N", 0.0, 0.5, 0.0604], ["N", 0.1667, 0.8333, 0.0604], ["N", 0.0, 0.0, 0.0604], ["N", 0.1667, 0.3333, 0.0604], ["N", 0.3333, 0.6667, 0.0604], ["N", 0.3333, 0.1667, 0.0604], ["N", 0.5, 0.5, 0.0604], ["N", 0.6667, 0.8333, 0.0604], ["N", 0.5, 0.0, 0.0604], ["N", 0.6667, 0.3333, 0.0604], ["N", 0.8333, 0.6667, 0.0604], ["N", 0.8333, 0.1667, 0.0604], ["Ga", 0.0, 0.5, 0.0969], ["Ga", 0.1667, 0.8333, 0.0969], ["Ga", 0.0, 0.0, 0.0969], ["Ga", 0.1667, 0.3333, 0.0969], ["Ga", 0.3333, 0.6667, 0.0969], ["Ga", 0.3333, 0.1667, 0.0969], ["Ga", 0.5, 0.5, 0.0969], ["Ga", 0.6667, 0.8333, 0.0969], ["Ga", 0.5, 0.0, 0.0969], ["Ga", 0.6667, 0.3333, 0.0969], ["Ga", 0.8333, 0.6667, 0.0969], ["Ga", 0.8333, 0.1667, 0.0969], ["N", 0.1667, 0.6667, 0.1088], ["N", 0.3333, 1.0, 0.1088], ["N", 0.1667, 0.1667, 0.1088], ["N", 0.3333, 0.5, 0.1088], ["N", 0.5, 0.8333, 0.1088], ["N", 0.5, 0.3333, 0.1088], ["N", 0.6667, 0.6667, 0.1088], ["N", 0.8333, 1.0, 0.1088], ["N", 0.6667, 0.1667, 0.1088], ["N", 0.8333, 0.5, 0.1088], ["N", 0.0, 0.8333, 0.1088], ["N", 1.0, 0.3333, 0.1088], ["Ga", 0.1667, 0.6667, 0.1453], ["Ga", 0.3333, 1.0, 0.1453], ["Ga", 0.1667, 0.1667, 0.1453], ["Ga", 0.3333, 0.5, 0.1453], ["Ga", 0.5, 0.8333, 0.1453], ["Ga", 0.5, 0.3333, 0.1453], ["Ga", 0.6667, 0.6667, 0.1453], ["Ga", 0.8333, 1.0, 0.1453], ["Ga", 0.6667, 0.1667, 0.1453], ["Ga", 0.8333, 0.5, 0.1453], ["Ga", 0.0, 0.8333, 0.1453], ["Ga", 1.0, 0.3333, 0.1453], ["N", 0.0, 0.5, 0.1572], ["N", 0.1667, 0.8333, 0.1572], ["N", 0.0, 0.0, 0.1572], ["N", 0.1667, 0.3333, 0.1572], ["N", 0.3333, 0.6667, 0.1572], ["N", 0.3333, 0.1667, 0.1572], ["N", 0.5, 0.5, 0.1572], ["N", 0.6667, 0.8333, 0.1572], ["N", 0.5, 0.0, 0.1572], ["N", 0.6667, 0.3333, 0.1572], ["N", 0.8333, 0.6667, 0.1572], ["N", 0.8333, 0.1667, 0.1572], ["Ga", 0.0, 0.5, 0.1937], ["Ga", 0.1667, 0.8333, 0.1937], ["Ga", 0.0, 0.0, 0.1937], ["Ga", 0.1667, 0.3333, 0.1937], ["Ga", 0.3333, 0.6667, 0.1937], ["Ga", 0.3333, 0.1667, 0.1937], ["Ga", 0.5, 0.5, 0.1937], ["Ga", 0.6667, 0.8333, 0.1937], ["Ga", 0.5, 0.0, 0.1937], ["Ga", 0.6667, 0.3333, 0.1937], ["Ga", 0.8333, 0.6667, 0.1937], ["Ga", 0.8333, 0.1667, 0.1937], ["N", 0.1667, 0.6667, 0.2057], ["N", 0.3333, 1.0, 0.2057], ["N", 0.1667, 0.1667, 0.2057], ["N", 0.3333, 0.5, 0.2057], ["N", 0.5, 0.8333, 0.2057], ["N", 0.5, 0.3333, 0.2057], ["N", 0.6667, 0.6667, 0.2057], ["N", 0.8333, 1.0, 0.2057], ["N", 0.6667, 0.1667, 0.2057], ["N", 0.8333, 0.5, 0.2057], ["N", 0.0, 0.8333, 0.2057], ["N", 1.0, 0.3333, 0.2057], ["H", 0.3333, 1.0, 0.2247], ["H", 0.1667, 0.1667, 0.2247], ["H", 0.3333, 0.5, 0.2247], ["H", 0.5, 0.8333, 0.2247], ["H", 0.6667, 0.6667, 0.2247], ["H", 0.6667, 0.1667, 0.2247], ["H", 0.8333, 0.5, 0.2247], ["H", 0.0, 0.8333, 0.2247], ["H", 1.0, 0.3333, 0.2247], ["O", 0.9658, 0.9941, 0.7864], ["O", 0.4759, 0.966, 0.7864], ["Ba", 0.5717, 0.372, 0.9313], ["B", 0.2669, 0.0736, 0.7895], ["Ba", 0.2621, 0.7851, 0.9304], ["B", 0.828, 0.9662, 0.7864], ["B", 0.3445, 0.5046, 0.9646], ["O", 0.1137, 0.8237, 0.9669], ["O", 0.8493, 0.0491, 0.6382], ["Ba", 0.7377, 0.2011, 0.6559], ["Ba", 0.2117, 0.0463, 0.659], ["B", 0.9985, 0.4664, 0.9406], ["O", 0.4033, 0.7336, 0.6972], ["B", 0.509, 0.0988, 0.7854], ["O", 0.8566, 0.6355, 0.5561], ["O", 0.3414, 0.717, 0.5575], ["O", 0.9959, 0.8146, 0.8482], ["B", 0.1714, 0.0524, 0.5673], ["B", 0.6704, 0.7421, 0.7679], ["O", 0.2806, 0.6397, 0.6474], ["O", 0.2351, 0.8859, 0.7345], ["O", 0.9598, 0.0417, 0.7045], ["O", 0.0203, 0.7709, 0.7076], ["O", 0.7204, 0.8347, 0.7898], ["O", 0.8039, 0.0745, 0.7823], ["B", 0.7723, 0.3295, 0.7826], ["O", 0.4307, 0.0868, 0.9294], ["O", 0.0459, 0.2299, 0.7746], ["O", 0.9493, 0.5806, 0.8493], ["O", 0.6511, 0.4897, 0.7117], ["O", 0.14, 0.2232, 0.6769], ["O", 0.0846, 0.3303, 0.855], ["B", 0.0339, 0.3905, 0.6267], ["O", 0.2985, 0.1493, 0.5576], ["B", 0.3963, 0.3883, 0.818], ["B", 0.8522, 0.0776, 0.7075], ["O", 0.8578, 0.694, 0.9666], ["O", 0.208, 0.151, 0.7781], ["Ba", 0.081, 0.062, 0.8389], ["Ba", 0.3319, 0.3551, 0.5938], ["O", 0.9967, 0.7474, 0.9295], ["O", 0.1674, 0.0209, 0.5928], ["B", 0.9779, 0.7014, 0.8605], ["B", 0.1539, 0.5852, 0.757], ["O", 0.9401, 0.2603, 0.6153], ["B", 0.7206, 0.4458, 0.7001], ["O", 0.7977, 0.4101, 0.689], ["O", 0.8685, 0.3427, 0.936], ["O", 0.5447, 0.7138, 0.7591], ["B", 0.1277, 0.8293, 0.7213], ["Ba", 0.6734, 0.8018, 0.6212], ["B", 0.7818, 0.0831, 0.8547], ["O", 0.411, 0.145, 0.7854], ["O", 0.7304, 0.0008, 0.7178], ["O", 0.8138, 0.1728, 0.9673], ["O", 0.8836, 0.205, 0.557], ["Ba", 0.4342, 0.7269, 0.803], ["O", 0.4684, 0.4866, 0.803], ["O", 0.704, 0.3162, 0.9668], ["O", 0.6164, 0.2728, 0.6221], ["B", 0.4783, 0.2027, 0.627], ["Ba", 0.0918, 0.5595, 0.686], ["O", 0.6643, 0.5843, 0.5817], ["O", 0.4208, 0.5842, 0.6204], ["B", 0.2991, 0.5613, 0.6285], ["O", 0.0442, 0.1197, 0.61], ["O", 0.6061, 0.7579, 0.672], ["O", 0.7531, 0.6961, 0.7589], ["B", 0.075, 0.1242, 0.7786], ["O", 0.7848, 0.4549, 0.7843], ["B", 0.0073, 0.3346, 0.5583], ["O", 0.4808, 0.5359, 0.5546], ["B", 0.0268, 0.1688, 0.6895], ["B", 0.984, 0.7504, 0.9548], ["B", 0.9125, 0.2089, 0.7785], ["O", 0.9195, 0.2065, 0.6941], ["O", 0.6649, 0.7769, 0.5594], ["O", 0.9967, 0.4547, 0.5577], ["O", 0.6677, 0.3959, 0.5583], ["O", 0.3918, 0.2519, 0.6317], ["O", 0.3908, 0.1688, 0.9673], ["B", 0.4209, 0.0776, 0.9539], ["B", 0.1823, 0.4429, 0.846], ["O", 0.2753, 0.5616, 0.8389], ["Ba", 0.0536, 0.7214, 0.5945], ["O", 0.1251, 0.5464, 0.7348], ["O", 0.3248, 0.2912, 0.8329], ["O", 0.4684, 0.969, 0.5572], ["O", 0.0011, 0.7132, 0.8874], ["B", 0.9189, 0.6639, 0.9084], ["O", 0.2205, 0.3812, 0.9667], ["O", 0.3519, 0.6344, 0.966], ["O", 0.8948, 0.3203, 0.7799], ["O", 0.1774, 0.7819, 0.6544], ["O", 0.5701, 0.9757, 0.6171], ["O", 0.7937, 0.5505, 0.9102], ["O", 0.1924, 0.9651, 0.8039], ["O", 0.2171, 0.8415, 0.5569], ["O", 0.6454, 0.2074, 0.7822], ["B", 0.499, 0.7438, 0.6832], ["O", 0.0236, 0.5191, 0.9648], ["O", 0.1347, 0.34, 0.5567], ["O", 0.4416, 0.9771, 0.9668], ["O", 0.4583, 0.119, 0.685], ["O", 0.1882, 0.6327, 0.779], ["O", 0.0448, 0.9897, 0.556], ["O", 0.5205, 0.1849, 0.73], ["B", 0.7934, 0.2736, 0.957], ["Ba", 0.7748, 0.7684, 0.7127], ["B", 0.3438, 0.8409, 0.5583], ["B", 0.046, 0.9957, 0.6062], ["B", 0.7304, 0.5338, 0.5653], ["Ba", 0.9889, 0.6936, 0.803], ["O", 0.9841, 0.4438, 0.643], ["B", 0.4402, 0.9502, 0.6206], ["Ba", 0.9219, 0.4067, 0.8821], ["O", 0.9603, 0.8716, 0.616], ["Ba", 0.4854, 0.904, 0.7388], ["Ba", 0.6732, 0.1797, 0.5839], ["O", 0.3211, 0.8149, 0.6181], ["O", 0.4074, 0.0503, 0.6281], ["O", 0.4707, 0.5026, 0.9656], ["O", 0.1737, 0.4474, 0.6192], ["B", 0.2564, 0.7488, 0.6409], ["B", 0.6017, 0.6385, 0.5649], ["O", 0.085, 0.5298, 0.9218], ["B", 0.941, 0.1363, 0.6221], ["B", 0.4881, 0.1561, 0.7075], ["O", 0.7441, 0.1489, 0.8689], ["O", 0.8232, 0.0164, 0.8416], ["Ba", 0.5624, 0.4122, 0.7613]]}, "structure_after_r2scan": {"lattice_angstrom": [[9.567, 5.524, 0.0], [-9.567, 5.524, 0.0], [0.0, 0.0, 53.627]], "sites_fractional": [["Ga", 0.0, 0.4977, 0.5235], ["Ga", 0.1686, 0.8331, 0.5237], ["Ga", 0.0042, 0.0009, 0.5235], ["Ga", 0.1641, 0.3329, 0.5224], ["Ga", 0.3335, 0.6661, 0.5245], ["Ga", 0.3281, 0.1642, 0.5236], ["Ga", 0.4954, 0.501, 0.5216], ["Ga", 0.6653, 0.8253, 0.5252], ["Ga", 0.4983, 0.9976, 0.5229], ["Ga", 0.6684, 0.3441, 0.524], ["Ga", 0.8403, 0.6664, 0.5222], ["Ga", 0.8374, 0.1676, 0.523], ["N", 0.1655, 0.665, 0.5115], ["N", 0.3334, 0.0011, 0.5109], ["N", 0.1659, 0.1686, 0.5105], ["N", 0.329, 0.5007, 0.5108], ["N", 0.5041, 0.8326, 0.5115], ["N", 0.4964, 0.3321, 0.5119], ["N", 0.6704, 0.664, 0.5109], ["N", 0.8319, 0.9956, 0.513], ["N", 0.6666, 0.1704, 0.5137], ["N", 0.8359, 0.4984, 0.5104], ["N", 0.0036, 0.8335, 0.5112], ["N", 0.9986, 0.3322, 0.5096], ["Ga", 0.1664, 0.6662, 0.4753], ["Ga", 0.3328, 0.0, 0.4749], ["Ga", 0.1666, 0.1673, 0.4747], ["Ga", 0.3319, 0.5004, 0.4747], ["Ga", 0.5008, 0.8327, 0.4753], ["Ga", 0.4992, 0.3327, 0.4752], ["Ga", 0.6676, 0.6669, 0.4749], ["Ga", 0.8328, 0.9988, 0.4757], ["Ga", 0.6667, 0.1675, 0.4757], ["Ga", 0.8342, 0.4996, 0.4746], ["Ga", 0.001, 0.8333, 0.4749], ["Ga", 0.0002, 0.3338, 0.4743], ["N", 0.0, 0.5, 0.4628], ["N", 0.1667, 0.8333, 0.4628], ["N", 0.0, 0.0, 0.4628], ["N", 0.1667, 0.3333, 0.4628], ["N", 0.3333, 0.6667, 0.4628], ["N", 0.3333, 0.1667, 0.4628], ["N", 0.5, 0.5, 0.4628], ["N", 0.6667, 0.8333, 0.4628], ["N", 0.5, 0.0, 0.4628], ["N", 0.6667, 0.3333, 0.4628], ["N", 0.8333, 0.6667, 0.4628], ["N", 0.8333, 0.1667, 0.4628], ["Ga", 0.0, 0.5, 0.4263], ["Ga", 0.1667, 0.8333, 0.4263], ["Ga", 0.0, 0.0, 0.4263], ["Ga", 0.1667, 0.3333, 0.4263], ["Ga", 0.3333, 0.6667, 0.4263], ["Ga", 0.3333, 0.1667, 0.4263], ["Ga", 0.5, 0.5, 0.4263], ["Ga", 0.6667, 0.8333, 0.4263], ["Ga", 0.5, 0.0, 0.4263], ["Ga", 0.6667, 0.3333, 0.4263], ["Ga", 0.8333, 0.6667, 0.4263], ["Ga", 0.8333, 0.1667, 0.4263], ["N", 0.1667, 0.6667, 0.4144], ["N", 0.3333, 1.0, 0.4144], ["N", 0.1667, 0.1667, 0.4144], ["N", 0.3333, 0.5, 0.4144], ["N", 0.5, 0.8333, 0.4144], ["N", 0.5, 0.3333, 0.4144], ["N", 0.6667, 0.6667, 0.4144], ["N", 0.8333, 1.0, 0.4144], ["N", 0.6667, 0.1667, 0.4144], ["N", 0.8333, 0.5, 0.4144], ["N", 0.0, 0.8333, 0.4144], ["N", 1.0, 0.3333, 0.4144], ["Ga", 0.1667, 0.6667, 0.3779], ["Ga", 0.3333, 1.0, 0.3779], ["Ga", 0.1667, 0.1667, 0.3779], ["Ga", 0.3333, 0.5, 0.3779], ["Ga", 0.5, 0.8333, 0.3779], ["Ga", 0.5, 0.3333, 0.3779], ["Ga", 0.6667, 0.6667, 0.3779], ["Ga", 0.8333, 1.0, 0.3779], ["Ga", 0.6667, 0.1667, 0.3779], ["Ga", 0.8333, 0.5, 0.3779], ["Ga", 0.0, 0.8333, 0.3779], ["Ga", 1.0, 0.3333, 0.3779], ["N", 0.0, 0.5, 0.366], ["N", 0.1667, 0.8333, 0.366], ["N", 0.0, 0.0, 0.366], ["N", 0.1667, 0.3333, 0.366], ["N", 0.3333, 0.6667, 0.366], ["N", 0.3333, 0.1667, 0.366], ["N", 0.5, 0.5, 0.366], ["N", 0.6667, 0.8333, 0.366], ["N", 0.5, 0.0, 0.366], ["N", 0.6667, 0.3333, 0.366], ["N", 0.8333, 0.6667, 0.366], ["N", 0.8333, 0.1667, 0.366], ["Ga", 0.0, 0.5, 0.3295], ["Ga", 0.1667, 0.8333, 0.3295], ["Ga", 0.0, 0.0, 0.3295], ["Ga", 0.1667, 0.3333, 0.3295], ["Ga", 0.3333, 0.6667, 0.3295], ["Ga", 0.3333, 0.1667, 0.3295], ["Ga", 0.5, 0.5, 0.3295], ["Ga", 0.6667, 0.8333, 0.3295], ["Ga", 0.5, 0.0, 0.3295], ["Ga", 0.6667, 0.3333, 0.3295], ["Ga", 0.8333, 0.6667, 0.3295], ["Ga", 0.8333, 0.1667, 0.3295], ["N", 0.1667, 0.6667, 0.3175], ["N", 0.3333, 1.0, 0.3175], ["N", 0.1667, 0.1667, 0.3175], ["N", 0.3333, 0.5, 0.3175], ["N", 0.5, 0.8333, 0.3175], ["N", 0.5, 0.3333, 0.3175], ["N", 0.6667, 0.6667, 0.3175], ["N", 0.8333, 1.0, 0.3175], ["N", 0.6667, 0.1667, 0.3175], ["N", 0.8333, 0.5, 0.3175], ["N", 0.0, 0.8333, 0.3175], ["N", 1.0, 0.3333, 0.3175], ["H", 0.3333, 1.0, 0.2985], ["H", 0.1667, 0.1667, 0.2985], ["H", 0.3333, 0.5, 0.2985], ["H", 0.5, 0.8333, 0.2985], ["H", 0.6667, 0.6667, 0.2985], ["H", 0.6667, 0.1667, 0.2985], ["H", 0.8333, 0.5, 0.2985], ["H", 0.0, 0.8333, 0.2985], ["H", 1.0, 0.3333, 0.2985], ["Ga", 0.0016, 0.5002, 0.9981], ["Ga", 0.1635, 0.8329, 0.9998], ["Ga", 0.0031, 0.9999, 0.0058], ["Ga", 0.1695, 0.339, 0.9989], ["Ga", 0.3321, 0.6637, 0.9991], ["Ga", 0.3406, 0.1662, 0.9988], ["Ga", 0.4972, 0.4977, 0.9996], ["Ga", 0.6638, 0.8307, 0.005], ["Ga", 0.4929, 0.0003, 0.9988], ["Ga", 0.6691, 0.3299, 0.9997], ["Ga", 0.8368, 0.6671, 0.9999], ["Ga", 0.8293, 0.1693, 0.0], ["N", 0.168, 0.6676, 0.0112], ["N", 0.3274, 0.9969, 0.0127], ["N", 0.1708, 0.1694, 0.0104], ["N", 0.335, 0.5011, 0.0134], ["N", 0.4988, 0.8346, 0.0111], ["N", 0.5047, 0.3361, 0.0115], ["N", 0.6673, 0.6653, 0.0113], ["N", 0.8334, 0.0006, 0.011], ["N", 0.6608, 0.1611, 0.0127], ["N", 0.8351, 0.5002, 0.0116], ["N", 0.9983, 0.8331, 0.0136], ["N", 0.0006, 0.3326, 0.0115], ["Ga", 0.1666, 0.6664, 0.0477], ["Ga", 0.3323, 0.9995, 0.0483], ["Ga", 0.1703, 0.17, 0.0483], ["Ga", 0.3337, 0.5005, 0.0487], ["Ga", 0.4972, 0.8336, 0.0484], ["Ga", 0.5013, 0.3339, 0.0479], ["Ga", 0.6665, 0.6642, 0.0486], ["Ga", 0.8332, 0.0017, 0.0493], ["Ga", 0.6649, 0.1659, 0.0484], ["Ga", 0.8339, 0.4993, 0.0479], ["Ga", 0.0003, 0.8316, 0.0495], ["Ga", 0.0011, 0.3347, 0.0478], ["N", 0.0, 0.5, 0.0604], ["N", 0.1667, 0.8333, 0.0604], ["N", 0.0, 0.0, 0.0604], ["N", 0.1667, 0.3333, 0.0604], ["N", 0.3333, 0.6667, 0.0604], ["N", 0.3333, 0.1667, 0.0604], ["N", 0.5, 0.5, 0.0604], ["N", 0.6667, 0.8333, 0.0604], ["N", 0.5, 0.0, 0.0604], ["N", 0.6667, 0.3333, 0.0604], ["N", 0.8333, 0.6667, 0.0604], ["N", 0.8333, 0.1667, 0.0604], ["Ga", 0.0, 0.5, 0.0969], ["Ga", 0.1667, 0.8333, 0.0969], ["Ga", 0.0, 0.0, 0.0969], ["Ga", 0.1667, 0.3333, 0.0969], ["Ga", 0.3333, 0.6667, 0.0969], ["Ga", 0.3333, 0.1667, 0.0969], ["Ga", 0.5, 0.5, 0.0969], ["Ga", 0.6667, 0.8333, 0.0969], ["Ga", 0.5, 0.0, 0.0969], ["Ga", 0.6667, 0.3333, 0.0969], ["Ga", 0.8333, 0.6667, 0.0969], ["Ga", 0.8333, 0.1667, 0.0969], ["N", 0.1667, 0.6667, 0.1088], ["N", 0.3333, 1.0, 0.1088], ["N", 0.1667, 0.1667, 0.1088], ["N", 0.3333, 0.5, 0.1088], ["N", 0.5, 0.8333, 0.1088], ["N", 0.5, 0.3333, 0.1088], ["N", 0.6667, 0.6667, 0.1088], ["N", 0.8333, 1.0, 0.1088], ["N", 0.6667, 0.1667, 0.1088], ["N", 0.8333, 0.5, 0.1088], ["N", 0.0, 0.8333, 0.1088], ["N", 1.0, 0.3333, 0.1088], ["Ga", 0.1667, 0.6667, 0.1453], ["Ga", 0.3333, 1.0, 0.1453], ["Ga", 0.1667, 0.1667, 0.1453], ["Ga", 0.3333, 0.5, 0.1453], ["Ga", 0.5, 0.8333, 0.1453], ["Ga", 0.5, 0.3333, 0.1453], ["Ga", 0.6667, 0.6667, 0.1453], ["Ga", 0.8333, 1.0, 0.1453], ["Ga", 0.6667, 0.1667, 0.1453], ["Ga", 0.8333, 0.5, 0.1453], ["Ga", 0.0, 0.8333, 0.1453], ["Ga", 1.0, 0.3333, 0.1453], ["N", 0.0, 0.5, 0.1572], ["N", 0.1667, 0.8333, 0.1572], ["N", 0.0, 0.0, 0.1572], ["N", 0.1667, 0.3333, 0.1572], ["N", 0.3333, 0.6667, 0.1572], ["N", 0.3333, 0.1667, 0.1572], ["N", 0.5, 0.5, 0.1572], ["N", 0.6667, 0.8333, 0.1572], ["N", 0.5, 0.0, 0.1572], ["N", 0.6667, 0.3333, 0.1572], ["N", 0.8333, 0.6667, 0.1572], ["N", 0.8333, 0.1667, 0.1572], ["Ga", 0.0, 0.5, 0.1937], ["Ga", 0.1667, 0.8333, 0.1937], ["Ga", 0.0, 0.0, 0.1937], ["Ga", 0.1667, 0.3333, 0.1937], ["Ga", 0.3333, 0.6667, 0.1937], ["Ga", 0.3333, 0.1667, 0.1937], ["Ga", 0.5, 0.5, 0.1937], ["Ga", 0.6667, 0.8333, 0.1937], ["Ga", 0.5, 0.0, 0.1937], ["Ga", 0.6667, 0.3333, 0.1937], ["Ga", 0.8333, 0.6667, 0.1937], ["Ga", 0.8333, 0.1667, 0.1937], ["N", 0.1667, 0.6667, 0.2057], ["N", 0.3333, 1.0, 0.2057], ["N", 0.1667, 0.1667, 0.2057], ["N", 0.3333, 0.5, 0.2057], ["N", 0.5, 0.8333, 0.2057], ["N", 0.5, 0.3333, 0.2057], ["N", 0.6667, 0.6667, 0.2057], ["N", 0.8333, 1.0, 0.2057], ["N", 0.6667, 0.1667, 0.2057], ["N", 0.8333, 0.5, 0.2057], ["N", 0.0, 0.8333, 0.2057], ["N", 1.0, 0.3333, 0.2057], ["H", 0.3333, 1.0, 0.2247], ["H", 0.1667, 0.1667, 0.2247], ["H", 0.3333, 0.5, 0.2247], ["H", 0.5, 0.8333, 0.2247], ["H", 0.6667, 0.6667, 0.2247], ["H", 0.6667, 0.1667, 0.2247], ["H", 0.8333, 0.5, 0.2247], ["H", 0.0, 0.8333, 0.2247], ["H", 1.0, 0.3333, 0.2247], ["O", 0.9709, 0.0195, 0.7947], ["O", 0.4727, 0.9903, 0.7838], ["Ba", 0.5789, 0.3832, 0.9298], ["B", 0.277, 0.1079, 0.7946], ["Ba", 0.2621, 0.7981, 0.9258], ["B", 0.8325, 0.9908, 0.7969], ["B", 0.3444, 0.5056, 0.9644], ["O", 0.1181, 0.827, 0.9668], ["O", 0.8435, 0.0749, 0.6393], ["Ba", 0.7378, 0.2384, 0.6554], ["Ba", 0.2355, 0.0783, 0.6642], ["B", 0.9961, 0.47, 0.9403], ["O", 0.4021, 0.7259, 0.7014], ["B", 0.5112, 0.1245, 0.7856], ["O", 0.8554, 0.6355, 0.556], ["O", 0.3415, 0.7174, 0.5572], ["O", 0.0122, 0.8431, 0.8527], ["B", 0.1684, 0.0645, 0.5679], ["B", 0.6933, 0.7807, 0.773], ["O", 0.284, 0.6519, 0.6492], ["O", 0.2595, 0.9361, 0.7195], ["O", 0.9576, 0.067, 0.7006], ["O", 0.0042, 0.7807, 0.7096], ["O", 0.7266, 0.8558, 0.7971], ["O", 0.8062, 0.0995, 0.7955], ["B", 0.7694, 0.3523, 0.7898], ["O", 0.4353, 0.0949, 0.9286], ["O", 0.0471, 0.2595, 0.7874], ["O", 0.9683, 0.609, 0.8487], ["O", 0.6831, 0.5317, 0.7154], ["O", 0.1483, 0.2568, 0.6754], ["O", 0.1256, 0.3696, 0.8607], ["B", 0.0376, 0.4313, 0.6233], ["O", 0.2961, 0.1561, 0.5575], ["B", 0.4123, 0.4286, 0.8191], ["B", 0.8534, 0.1077, 0.7037], ["O", 0.8606, 0.6985, 0.9667], ["O", 0.2109, 0.1826, 0.785], ["Ba", 0.1231, 0.0975, 0.8465], ["Ba", 0.326, 0.3676, 0.5947], ["O", 0.0003, 0.759, 0.9298], ["O", 0.1643, 0.0472, 0.5937], ["B", 0.9981, 0.7245, 0.8618], ["B", 0.1465, 0.6289, 0.7596], ["O", 0.9396, 0.2889, 0.618], ["B", 0.752, 0.4928, 0.7022], ["O", 0.82, 0.4542, 0.6889], ["O", 0.8653, 0.3474, 0.9351], ["O", 0.5865, 0.7773, 0.7601], ["B", 0.1315, 0.8574, 0.7152], ["Ba", 0.6743, 0.8178, 0.6255], ["B", 0.8044, 0.1, 0.8552], ["O", 0.4172, 0.1755, 0.7873], ["O", 0.7295, 0.035, 0.7135], ["O", 0.8164, 0.1799, 0.9667], ["O", 0.8799, 0.204, 0.5569], ["Ba", 0.4328, 0.757, 0.8034], ["O", 0.465, 0.5182, 0.8018], ["O", 0.7011, 0.3188, 0.9662], ["O", 0.6083, 0.2849, 0.6198], ["B", 0.4721, 0.218, 0.6264], ["Ba", 0.1067, 0.5728, 0.6888], ["O", 0.6633, 0.5851, 0.5815], ["O", 0.4232, 0.6057, 0.62], ["B", 0.302, 0.5808, 0.6288], ["O", 0.0401, 0.1442, 0.6112], ["O", 0.606, 0.7602, 0.6752], ["O", 0.7728, 0.7268, 0.7658], ["B", 0.0779, 0.1535, 0.7884], ["O", 0.7756, 0.4747, 0.7915], ["B", 0.0042, 0.3333, 0.5582], ["O", 0.4813, 0.5411, 0.5545], ["B", 0.0315, 0.1984, 0.6871], ["B", 0.9877, 0.7563, 0.9551], ["B", 0.9127, 0.2348, 0.7918], ["O", 0.9274, 0.2407, 0.6916], ["O", 0.6677, 0.78, 0.559], ["O", 0.9946, 0.4532, 0.5572], ["O", 0.6663, 0.3962, 0.5579], ["O", 0.3902, 0.2702, 0.6324], ["O", 0.3902, 0.1725, 0.9666], ["B", 0.4248, 0.0842, 0.9532], ["B", 0.2238, 0.4826, 0.8518], ["O", 0.3165, 0.6002, 0.8441], ["Ba", 0.0437, 0.7298, 0.5981], ["O", 0.1183, 0.5873, 0.7375], ["O", 0.3597, 0.338, 0.836], ["O", 0.4645, 0.9688, 0.5572], ["O", 0.0243, 0.722, 0.8889], ["B", 0.9305, 0.6738, 0.9085], ["O", 0.2197, 0.3825, 0.9663], ["O", 0.3529, 0.6356, 0.9658], ["O", 0.8926, 0.3449, 0.7926], ["O", 0.2065, 0.8088, 0.6621], ["O", 0.5572, 0.9823, 0.6192], ["O", 0.8041, 0.5617, 0.9089], ["O", 0.211, 0.0012, 0.8097], ["O", 0.2124, 0.838, 0.5577], ["O", 0.6499, 0.2303, 0.7825], ["B", 0.4979, 0.7396, 0.6869], ["O", 0.0175, 0.5168, 0.965], ["O", 0.1311, 0.3373, 0.5564], ["O", 0.447, 0.9842, 0.9659], ["O", 0.5011, 0.1818, 0.6841], ["O", 0.1815, 0.6799, 0.7813], ["O", 0.0432, 0.9935, 0.5561], ["O", 0.5347, 0.219, 0.7304], ["B", 0.7932, 0.279, 0.9565], ["Ba", 0.7779, 0.8048, 0.7186], ["B", 0.3402, 0.8395, 0.5588], ["B", 0.0442, 0.0204, 0.6077], ["B", 0.7295, 0.5338, 0.5654], ["Ba", 0.9728, 0.7335, 0.805], ["O", 0.9929, 0.515, 0.6318], ["B", 0.429, 0.9619, 0.6225], ["Ba", 0.9292, 0.4233, 0.8798], ["O", 0.9583, 0.8948, 0.617], ["Ba", 0.491, 0.9369, 0.7372], ["Ba", 0.6673, 0.1762, 0.5846], ["O", 0.3069, 0.8271, 0.6212], ["O", 0.3982, 0.0657, 0.6281], ["O", 0.4703, 0.5022, 0.9654], ["O", 0.1772, 0.4692, 0.6188], ["B", 0.2622, 0.7651, 0.6451], ["B", 0.6027, 0.6423, 0.5651], ["O", 0.0848, 0.5372, 0.9221], ["B", 0.9409, 0.1635, 0.624], ["B", 0.5167, 0.2037, 0.7073], ["O", 0.7528, 0.1649, 0.866], ["O", 0.8623, 0.0391, 0.8451], ["Ba", 0.5746, 0.4381, 0.7633]]}, "definitions": "The barrier for holes is the channel's valence edge less the insulator's, and that for electrons is the insulator's conduction edge less the channel's. By our own rule, the glass's valence edge passes over one filled level for every 20 anions, which in oxides usually puts it 0.2 to 0.7 eV under the highest, and with nitrogen can put it further. Its conduction edge passes over up to as many empty levels that are spread over fewer than ten atoms.", "run_times": ["r²SCAN and HSE06 on the channel's crystal (4 atoms): 11 s on 16 vCPUs (Intel Xeon).", "melt, quench and vibrations of the glass with PET-MAD, 6 runs (115 atoms): 1,109 to 2,921 s each on 4 vCPUs (AMD EPYC, Intel Xeon).", "r²SCAN relaxation of the glass in the DFT code, 6 runs (115 atoms): 642 to 1,102 s each on 16 vCPUs (AMD EPYC, Intel Xeon).", "levels of the glass in the DFT code, once with HSE06 and twice with dielectric-dependent PBE0, 6 runs (115 atoms): 275 to 688 s each on 16 vCPUs (AMD EPYC, Intel Xeon).", "melt and quench of the insulator on the channel with PET-MAD, 10 runs (299 atoms): 815 to 1,498 s each on 16 vCPUs (AMD EPYC, Intel Xeon).", "r²SCAN relaxation of the stack in the DFT code, 10 runs (389 atoms): 506 to 1,029 s each on 16 vCPUs (AMD EPYC, Intel Xeon)."]}